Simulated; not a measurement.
{"formula": "Pb5Ge3O11", "space_group": "P3", "property": "relaxed structure and ground state", "method": {"name": "r²SCANh", "program": "dft", "in_general": "The crystal is relaxed with density functional theory in a plane-wave PAW code, using r²SCANh, a hybrid of r²SCAN with a tenth of exact exchange, with spin. DFT starts from a learned potential's guess (PET-MAD or PET-OMat) where that lies near the starting structure, and from the starting structure too where the guess goes far. A few collinear magnetic orders are tried wherever a moment survives, and the relaxation keeps the starting symmetry unless such an order lowers it. All this is at 0 K, for perfectly ordered crystals, without zero-point energy, spin–orbit coupling, a Hubbard U or long-range dispersion forces. Here r²SCAN relaxes each crystal first and searches its magnetic orders. r²SCANh then relaxes it again on a coarser k-mesh, and its energy is corrected to the usual mesh by the change that r²SCAN shows between the two. That leaves an error of about 2 meV per atom in an insulator, and up to 20 in a metal. Where both functionals give a crystal no moments and a gap of over 0.15 eV, and r²SCAN shows that the coarser mesh displaces its structure, that is corrected in the same way.", "caveats": ["Spin–orbit coupling, which is left out, may narrow this gap. In our tests on 186 insulators with lead, pooled over methods from PBE and r²SCAN to hybrids and G₀W₀, it took 0.3 eV off the gap in the median, and up to 1.4."]}, "structure": {"cell": {"a": 10.27, "c": 10.71}, "sites": [["Pb", "1a", 0, 0, 0], ["Pb", "1a", 0, 0, 0.327], ["Pb", "1a", 0, 0, 0.6476], ["Pb", "1b", "1/3", "2/3", 0.3258], ["Pb", "1b", "1/3", "2/3", 0.6689], ["Pb", "1b", "1/3", "2/3", 0.9911], ["Pb", "3d", 0.3975, 0.0591, 0.5101], ["Pb", "3d", 0.408, 0.0805, 0.1423], ["Pb", "3d", 0.4118, 0.3392, 0.8498], ["Ge", "3d", 0.0555, 0.7174, 0.1681], ["Ge", "3d", 0.0539, 0.3282, 0.832], ["Ge", "3d", 0.0659, 0.7104, 0.4713], ["O", "3d", 0.0237, 0.626, 0.318], ["O", "3d", 0.0842, 0.8305, 0.8684], ["O", "3d", 0.1531, 0.5256, 0.8318], ["O", "3d", 0.166, 0.4156, 0.1555], ["O", "3d", 0.1663, 0.1659, 0.4892], ["O", "3d", 0.1922, 0.1436, 0.1589], ["O", "3d", 0.1944, 0.4593, 0.4723], ["O", "3d", 0.2868, 0.034, 0.6899], ["O", "3d", 0.3558, 0.0931, 0.9418], ["O", "3d", 0.4289, 0.4202, 0.0596], ["O", "3d", 0.4324, 0.4295, 0.5814]], "relaxed_in": "r²SCANh", "starting_structure": "a measured one from the Crystallography Open Database", "before_relaxation": {"space_group": "P3", "cell": {"a": 10.229, "c": 10.663}, "sites": [["Pb", "1a", 0, 0, 0], ["Pb", "1a", 0, 0, 0.3237], ["Pb", "1a", 0, 0, 0.6526], ["Pb", "1b", "1/3", "2/3", 0.3255], ["Pb", "1b", "1/3", "2/3", 0.6631], ["Pb", "1b", "1/3", "2/3", 0.9866], ["Pb", "3d", 0.3967, 0.0619, 0.5056], ["Pb", "3d", 0.4098, 0.0801, 0.1395], ["Pb", "3d", 0.4155, 0.3394, 0.8396], ["Ge", "3d", 0.0526, 0.715, 0.1665], ["Ge", "3d", 0.0536, 0.3258, 0.8255], ["Ge", "3d", 0.0627, 0.7098, 0.4707], ["O", "3d", 0.0218, 0.6218, 0.3171], ["O", "3d", 0.0808, 0.8297, 0.8602], ["O", "3d", 0.1507, 0.5223, 0.8276], ["O", "3d", 0.1659, 0.4175, 0.1643], ["O", "3d", 0.1685, 0.1623, 0.491], ["O", "3d", 0.1873, 0.1429, 0.1617], ["O", "3d", 0.1933, 0.4562, 0.4816], ["O", "3d", 0.2938, 0.0454, 0.6898], ["O", "3d", 0.3482, 0.0913, 0.9431], ["O", "3d", 0.425, 0.4213, 0.0585], ["O", "3d", 0.4408, 0.4292, 0.5841]]}}, "values": {"volume_Å3_per_atom": 17.16, "density_g_per_cm3": 7.28, "formation_energy_eV_per_atom": -1.558, "band_gap_eV": 3.51, "least_direct_gap_eV": 3.57, "magnetic_order": "none"}, "measured": ["Measured at 298 K: a = 10.229 Å and c = 10.663 Å (Baikie et al., Acta Crystallographica B, 2010; COD 2104666). The relaxed volume is 1.2% larger. In the measured cell, the relaxed fractional coordinates put every atom within 0.12 Å of its measured place."], "notes_on_the_results": {"notes": ["Relaxed Pb₅Ge₃O₁₁: space group P3, 57 atoms in the primitive cell, 17.16 Å³ per atom, 7.28 g/cm³", "Neighbours: Pb1 has 6 O (3 at 2.46 and 3 at 2.70 Å). Pb2 has 6 O (3 at 2.43 and 3 at 2.53 Å) [distorted PbO₆ trigonal prism]. Pb3, Pb5 and Pb6 have 6 O (3 at 2.40 to 2.43 and 3 at 2.82 to 2.88 Å) [3 more O at 3.21 to 3.30 Å]. Pb4 has 9 O (3 at 2.45, 3 at 2.92 and 3 at 2.99 Å). Pb7 has 3 O (1 at 2.18, 1 at 2.26 and 1 at 2.29 Å) [PbO₃ trigonal pyramid]. Pb8 has 4 O (2 at 2.23, 1 at 2.40 and 1 at 2.61 Å) [PbO₄, all to one side, with angles of 78 to 162°]. Pb9 has 5 O at 2.20 to 3.00 Å [1 more O at 3.22 Å]. Ge1, Ge2 and Ge3 have 4 O at 1.72 to 1.80 Å [GeO₄ tetrahedron, angles 102 to 115°]. O1 has 2 Ge at 1.80 Å (128° apart) and 1 Pb at 2.99 Å. O2, O8 and O11 have 1 Ge at 1.73 to 1.75 Å and 2 Pb (1 at 2.18 to 2.26 and 1 at 2.70 to 3.00 Å). O3 and O6 have 1 Ge at 1.73 to 1.76 Å and 3 Pb at 2.40 to 2.71 Å. O4 has 1 Ge at 1.74 Å and 3 Pb (1 at 2.23, 1 at 2.88 and 1 at 2.92 Å). O5, O9 and O10 have 1 Ge at 1.72 to 1.76 Å and 2 Pb at 2.23 to 2.50 Å. O7 has 1 Ge at 1.77 Å and 3 Pb (1 at 2.29, 1 at 2.45 and 1 at 2.82 Å). The shortest Ge–Ge distance is 3.25 Å, Pb–Ge 3.38 Å and Pb–Pb 3.43 Å.", "Formation energy: −1.558 eV per atom, from fcc Pb (space group Fm-3m), Ge (space group Fd-3m) and O₂ molecules.", "Magnetism: no moments.", "r²SCAN had relaxed the crystal to 17.23 Å³ per atom.", "Band gap (r²SCANh): 3.51 eV, indirect, from A to L. The least direct gap is 3.57 eV, at L. Spin–orbit coupling, which is left out, may narrow this gap. In our tests on 186 insulators with lead, pooled over methods from PBE and r²SCAN to hybrids and G₀W₀, it took 0.3 eV off the gap in the median, and up to 1.4. On this structure r²SCAN's gap is 2.88 eV, and its least direct gap is 2.93 eV."]}, "run_times": {"this_calculation": ["The learned potential PET-MAD, first guess at the structure, which DFT may not use (57 atoms): 19 s on 4 vCPUs (Intel Xeon).", "r²SCAN single point, 3 runs (57 atoms): from 17 s (12 k-points, spin-polarised) to 36 s (4×4×4 k-mesh) on 16 vCPUs (AMD EPYC), summing to 80 s.", "r²SCAN single point (57 atoms, 9 k-points): 24 s on 4 vCPUs (AMD EPYC).", "r²SCAN relaxation (57 atoms, 12 k-points, 7 steps): 45 s on 16 vCPUs (Intel Xeon).", "r²SCANh relaxation (57 atoms, 9 k-points, 6 steps): 1.7 min on 32 vCPUs (AMD EPYC).", "r²SCAN single point with band energies, 2 runs (57 atoms, 12 k-points, bands at 14 k-points): 21 to 22 s each on 16 vCPUs (AMD EPYC).", "r²SCANh single point with band energies, 2 runs (57 atoms, 9 k-points): 94 s (bands at 1 k-point) and 95 s (bands at 2 k-points) on 32 vCPUs (Intel Xeon).", "Together these used 3.4 vCPU-hours."]}}